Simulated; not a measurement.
{"formula": "TlHgCoCl5", "space_group": "C2/c", "property": "electric field gradients and quadrupole couplings", "method": {"name": "r²SCAN+U+rVV10 (U = 2.3 eV on Co)", "program": "dft", "known_error": "These runs use the DFT code's usual PAW data, as the ground state did."}, "notes": ["The gradients are for atoms at rest. Vzz is the tensor's principal value of largest size. A coupling is the size of eQVzz/h, for the isotope's tabulated quadrupole moment Q (Stone, IAEA, INDC(NDS)-0833, 2021). A site's number counts its element's sites in the structure's order.", "Spin–orbit coupling is left out, which can move the gradients at and beside Tl and Hg. In our tests it moved some heavy elements' by next to nothing, and Bi's in Bi₂Se₃ by over half.", "We haven't compared a gradient at Tl and Hg with measurement, so the known error doesn't cover it.", "The gradients are those of the magnetic state, whose order, uneven filling of the orbitals or slight distortion can give a site a gradient or an asymmetry that the structure's symmetry forbids. Where it makes a site's atoms differ, the largest is given. An NQR line leaves out the hyperfine field of that order, which would split it.", "The remaining notes are on the crystal's structure and ground state.", "In our tests on five chlorides and bromides, the gap in r²SCAN with a U was up to 1.5 eV too narrow.", "r²SCAN+U+rVV10 can choose the wrong magnetic order, or give one to a crystal that really has none."], "caution": "Some of these results are doubtful; see the notes after them.", "values": {"sites": {"Tl": {"Vzz_1e21_V_per_m2": 8.45, "asymmetry": 0.3}, "Hg": {"Vzz_1e21_V_per_m2": -23.4, "asymmetry": 0.21, "Vzz_axis": "towards a neighbouring Cl", "isotope": "201Hg", "quadrupole_coupling_size_MHz": 219, "highest_NQR_line_MHz": 110}, "Co": {"Vzz_1e21_V_per_m2": -2.03, "asymmetry": 0.72, "isotope": "59Co", "quadrupole_coupling_size_MHz": 20.6, "highest_NQR_line_MHz": 4.18}, "Cl1": {"Vzz_1e21_V_per_m2": 16.9, "asymmetry": 0.82, "isotope": "35Cl", "quadrupole_coupling_size_MHz": 33.4, "highest_NQR_line_MHz": 18.5}, "Cl2": {"Vzz_1e21_V_per_m2": 8.6, "asymmetry": 0.67, "isotope": "35Cl", "quadrupole_coupling_size_MHz": 17.0, "highest_NQR_line_MHz": 9.11}, "Cl3": {"Vzz_1e21_V_per_m2": 8.96, "asymmetry": 0.4, "isotope": "35Cl", "quadrupole_coupling_size_MHz": 17.7, "highest_NQR_line_MHz": 9.08}}}, "structure": {"cell": {"a": 8.725, "b": 11.951, "c": 8.942, "beta": 111.71}, "sites": [["Tl", "4e", 0, 0.3579, 0.25], ["Hg", "4a", 0, 0, 0], ["Co", "4e", 0, 0.6837, 0.25], ["Cl", "4e", 0, 0.0902, 0.25], ["Cl", "8f", 0.1246, 0.2095, 0.6185], ["Cl", "8f", 0.1774, 0.4237, 0.9517]], "relaxed_in": "r²SCAN+U+rVV10 (U = 2.3 eV on Co)", "starting_structure": "a calculated one from the Alexandria database"}, "ground_state": {"method": "r²SCAN+U+rVV10", "program": "dft", "energy_above_hull_meV_per_atom": 51, "magnetic_order": "antiferromagnetic", "kind_of_order_is_decided_in_this_method": false}, "notes_on_the_results": {"notes": ["Where the asymmetry is near 1, Vzz's sign and axis say little.", "The remaining notes are on the crystal's structure and ground state.", "The magnetic order is undecided, since the lowest states are too close to rank with confidence.", "The gap depends on the order: in r²SCAN+U+rVV10 and on the same k-points, another state, with a net moment of 3.0 μB per formula unit, has a gap that is 0.10 eV narrower.", "The electrons with a U may settle in several states, and this is the lowest that a search found in this cell."]}, "run_times": {"this_property": ["r²SCAN+U+rVV10 single point with electric field gradients (32 atoms, 48 k-points, spin-polarised): 2.4 min on 16 vCPUs (Intel Xeon)."]}}